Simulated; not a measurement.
{"formula": "Y5Ge3", "space_group": "P6_3/mcm", "property": "lattice thermal conductivity", "of": {"temperature_K": 600}, "method": {"name": "the phonons' Boltzmann equation with three-phonon, four-phonon and isotope scattering but none by electrons, and wave-like tunnelling between branches, on forces from r²SCAN", "program": "The DFT code, phono3py 4.13 and FourPhonon 1.3, with our own scripts for the force constants", "known_error": "In our test on six metals, against the lattice's part in published calculations that have the electrons' scattering, three came within 15% and three were about 2 to 4 times too high, and four carbides and nitrides that we checked for their high values were 4 to 9 times too high."}, "notes": ["The conductivity is a mean over directions, for the perfect lattice as it is at 0 K, whether or not that survives to this temperature.", "The force constants were fitted to the forces in 54 randomly displaced supercells, without the long-range forces of Born charges, which need a gap.", "In r²SCAN the crystal has no gap, or one of under 0.1 eV. Heat that electrons carry, which is most of a good metal's, is left out, and so is their scattering of phonons. In our test, InAs, InSb and black phosphorus, whose calculated gaps are under 0.1 eV, came within 13% of their measured conductivities. Cu, TiC and θ-TaN came within 15% of the lattice's part in published calculations that have that scattering, but W was 4 times as high. Al was about 2 to 3.5 times as high as published even without it.", "The strongest bonds set the cubic forces' share, which says little of a loosely held atom.", "The carriers' medians are weighted by the heat that each mode carries, and that of the free path needn't be the product of the other two. These medians follow whichever modes still carry the heat, so more scattering can raise them.", "Branches are counted from the lowest at each wavevector.", "The phonons' mesh has 441 wavevectors, and a listed mode's share of the heat is that of all its equivalent wavevectors together. The modes nearest Γ also stand for the longer waves that the mesh misses, so their shares, and those of the lowest frequencies, depend on the mesh. The four-phonon rates are sampled at random, so the lifetime and share of a mode that is scattered mostly that way can be far off.", "Tunnelling between branches is in the conductivity, and is left out of the shares of the heat and of the medians. Tunnelling isn't calculated again for any figure in grains, with one isotope or without four-phonon scattering.", "The grains' walls are taken to scatter every phonon.", "The heat capacity and the diffusivity too are the vibrations' alone.", "The supercells' electrons are smeared by 0.2 eV, which weakens any anomaly that comes from the Fermi surface.", "Wavevectors q are in the reciprocal axes of the conventional cell."], "structure": {"cell": {"a": 8.496, "c": 6.442}, "sites": [["Y", "4d", "1/3", "2/3", 0], ["Y", "6g", 0.2429, 0, 0.25], ["Ge", "6g", 0.6069, 0, 0.25]], "relaxed_in": "r²SCAN", "starting_structure": "a calculated one from the Materials Project"}, "values": {"conductivity_W_per_m_K": 1.9, "conductivity_by_axis_W_per_m_K": {"a": 1.9, "b": 1.9, "c": 1.8}, "isotopically_pure_conductivity_W_per_m_K": 1.9, "conductivity_in_100_nm_grains_W_per_m_K": 1.6, "lattice_thermal_diffusivity_mm2_per_s": 1.2, "isochoric_heat_capacity_MJ_per_m3_K": 1.63, "heat_carriers": {"median_free_path_nm": 10, "median_speed_km_per_s": 2.7, "median_lifetime_ps": 3.8, "percent_of_heat_capacity_that_carries_half_the_heat": 1.6}, "frequency_below_which_heat_is_carried_cm-1": {"50%": 65, "90%": 139}, "percent_of_heat_by_frequency_cm-1": {"0 to 20": 5, "20 to 40": 24, "40 to 60": 15, "60 to 80": 18, "80 to 100": 11, "100 to 120": 10, "120 to 140": 7, "140 to 160": 7, "over 160": 3}, "percent_of_heat_by_branch": {"1": 14, "2": 21, "3": 13, "4": 2, "5": 12, "6": 2, "7 to 48": 37}, "modes_that_carry_the_most_heat": [{"branch": 3, "at": "q = (1/7, 0, 0)", "equivalent_wavevectors": 6, "frequency_cm-1": 36, "speed_km_per_s": 5.4, "lifetime_ps": 11, "percent_of_heat": 5.0}, {"branch": 2, "at": "q = (1/7, 0, 0)", "equivalent_wavevectors": 6, "frequency_cm-1": 22, "speed_km_per_s": 3.3, "lifetime_ps": 25, "percent_of_heat": 4.4}, {"branch": 2, "at": "q = (1/7, 0, 1/9)", "equivalent_wavevectors": 12, "frequency_cm-1": 28, "speed_km_per_s": 3.1, "lifetime_ps": 15, "percent_of_heat": 3.9}, {"branch": 1, "at": "q = (1/7, 0, 1/9)", "equivalent_wavevectors": 12, "frequency_cm-1": 26, "speed_km_per_s": 2.9, "lifetime_ps": 16, "percent_of_heat": 3.6}, {"branch": 1, "at": "q = (1/7, 0, 0)", "equivalent_wavevectors": 6, "frequency_cm-1": 19, "speed_km_per_s": 2.9, "lifetime_ps": 21, "percent_of_heat": 2.8}, {"branch": 5, "at": "q = (1/7, 1/7, 1/9)", "equivalent_wavevectors": 12, "frequency_cm-1": 65, "speed_km_per_s": 4.8, "lifetime_ps": 5.1, "percent_of_heat": 2.5}, {"branch": 5, "at": "q = (2/7, 0, 1/9)", "equivalent_wavevectors": 12, "frequency_cm-1": 73, "speed_km_per_s": 4.6, "lifetime_ps": 5.0, "percent_of_heat": 2.2}, {"branch": 3, "at": "q = (0, 0, 1/9)", "equivalent_wavevectors": 2, "frequency_cm-1": 26, "speed_km_per_s": 4.4, "lifetime_ps": 21, "percent_of_heat": 2.1}], "heat_capacity_weighted_anharmonic_linewidth_percent_of_frequency": 2.1, "cubic_forces_at_classical_thermal_displacements_percent_of_harmonic": 21, "four_phonon_percent_of_heat_carrying_phonons_scattering": 18, "tunnelling_percent_of_conductivity": 13}, "ground_state": {"method": "r²SCAN", "program": "dft", "energy_above_hull_meV_per_atom": 0, "magnetic_order": "none"}, "notes_on_the_results": {"notes": ["The conductivity would be 22% higher without four-phonon scattering, and 1% lower in the relaxation-time approximation.", "Our own correction for the longest sound waves, which phono3py's mesh samples poorly, gives 10% of the conductivity.", "A separate calculation of its harmonic spectrum, by frozen waves, found no imaginary mode at its own wavevectors."]}, "run_times": {"this_property": ["Drawing of randomly displaced supercells: 1 s on 4 vCPUs (Intel Xeon).", "r²SCAN single point, 58 runs: from 33 s (48 atoms, 18 k-points) to 17 min (80 atoms, 32 k-points) on 16 vCPUs, summing to 2.3 h.", "phono3py and FourPhonon, phonon Boltzmann transport with three-phonon scattering and randomly sampled four-phonon processes, after a fit of force constants to given forces (16 atoms, 441 three-phonon q-points): 2.1 min on 16 vCPUs (AMD EPYC).", "Together these used 38 vCPU-hours."]}}